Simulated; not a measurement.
{"subject": "2H-WS₂ with F on 1% of the S sites (3.7×10²⁰ cm⁻³)", "series": ["Dopants on 1% of the S sites of 2H-WS₂ (3.7×10²⁰ cm⁻³)", "F on S in 2H-WS₂"], "host": {"name": "2H-WS₂", "space_group": "P6_3/mmc", "conventional_vectors_ang": {"a": [3.17, 0.0, 0.0], "b": [-1.585, 2.746, 0.0], "c": [0.0, 0.0, 12.494]}, "about": "Its lattice was relaxed beforehand in our DFT code, with r²SCAN+rVV10. It's the bulk layered crystal, and not a monolayer. Where the cell has several layers, only one holds a dopant.", "conduction_edge_at": "0.53 of the way from Γ to K", "valence_edge_at": "Γ"}, "cell": {"about": "One neutral dopant in a periodic cell with the undoped lattice, so the dopants form an ordered array, all of them substitutional, with no pairs, clusters or compensating defects. It doesn't show whether so much can be dissolved, or how much of it would be active in a real sample. In particular, one neutral dopant can't form a negative DX centre by taking another's electron.", "formula": "W50S99F", "nearest_dopants_apart_ang": 12.5, "vectors_ang": [[0.0, 0.0, 12.494], [7.926, 13.729, 0.0], [-7.926, 13.729, 0.0]]}, "structure": {"method": "r²SCAN+rVV10 in VASP 6.6.1 (our patched build), on a k-mesh of 2×2×2, shifted off Γ, with our own optimiser. PBEsol first relaxed 6 starts with no symmetry in a cell of 72 atoms: the dopant on its site, with its neighbours moved out or in, with a bond broken in either of two ways, and shaken. r²SCAN+rVV10 then relaxed the lowest few there, each with the symmetry that it nearly had, and the best once more with no symmetry and a bond stretched. The lowest, and up to three others that might be lower at this concentration, were then relaxed in this cell. A form with less symmetry is taken only if it's lower by about 0.03 eV. In r²SCAN+rVV10, a dopant whose valence differs from the replaced atom's began with a moment, and unless one is given lost it, or was lower without it. A hybrid's own relaxation, which wasn't run, might trap a carrier that this leaves free.", "site": "S site, beside 3 W", "point_group": "m", "keeps_the_site's_symmetry": false, "dopant's_move_ang": 0.38, "bonds_ang": ["W 2.162", "W 2.162", "W 2.702"], "moment_bohr_magnetons": 1.0, "the_replaced_atom's_bonds_ang": ["W 2.409", "W 2.409", "W 2.409"], "atoms_near_the_dopant_ang": ["F 0.000 0.000 0.000", "W 1.562 -0.597 1.370", "W -1.562 -0.597 1.370", "W 0.000 2.240 1.512", "S 1.578 -2.414 -0.196", "S -1.578 -2.414 -0.196", "S 0.000 0.337 2.927", "S 3.122 0.338 -0.197", "S -3.122 0.338 -0.197", "S -1.539 3.041 -0.149", "S 1.539 3.041 -0.149", "W 0.000 -3.323 1.378", "S 1.582 -0.586 -3.302", "S -1.582 -0.586 -3.302", "S 0.000 2.155 -3.300", "W 3.147 2.152 1.389", "W -3.147 2.152 1.389", "S 1.596 -2.402 2.939", "S -1.596 -2.402 2.939"], "other_forms": [{"energy_over_it_eV": 0.24, "site": "S site, beside 3 W", "point_group": "3m", "keeps_the_site's_symmetry": true, "dopant's_move_ang": 0.18, "bonds_ang": ["W 2.300", "W 2.300", "W 2.300"], "moment_bohr_magnetons": 1.0}], "notes": ["Another site or form lies close, and the other methods might prefer it."]}, "lattice_strain": {"method": "r²SCAN+rVV10 in VASP 6.6.1 (our patched build): the doped cell's stress, less the undoped cell's and corrected for the plane waves' cutoff and the forces left on its atoms, over the host's stiffness. This is the strain that would free the cell, to first order, averaged over the dopant's orientations. It includes the free carriers' own effect. The bands below are at the undoped lattice, and the gap's further change is the undoped host's under this strain, in r²SCAN+rVV10.", "known_error": "Against measured lattices, for 17 dopants in Si, Ge, diamond, GaAs, GaSb and two oxides, the median error in the strain over the dopants' density was 0.25 Å³, or 9%, with every sign right, which passed our check. In those oxides, Nb's in SrTiO₃ was 1% too large, and Sn's in In₂O₃ 37% too small. It has no layered host.", "mean_linear_strain_percent": -0.041, "by_axis_percent": {"across c": -0.05, "along c": -0.024}, "linear_strain_over_the_dopants'_density_ang3": -1.12, "gap's_further_change_eV": -0.001}, "bands": {"method": "Each method is a self-consistent run in VASP 6.6.1 (our patched build) on the structure above, with a Gaussian smearing of 0.08 eV and no spin–orbit coupling. Our own script unfolds its orbitals by projecting them on the host's Bloch states. A doped cell's band edge is where most of the weight of the host's edge state has gone, so the dopant's own states may lie in the gap beyond it. Where the dopant splits degenerate states, an edge or valley is the mean of those that fold onto one k-point of the cell. Changes are from the same cell with no dopant, and an edge's own shift is against the mean potential at the cores of the host's atoms beyond the dopant's neighbours. A share on an atom is that of the weight within all the atoms' spheres. Carriers count as free where over half of their orbital (or 35%, if that gives a whole number of them) lies on the host's few states nearest the edge, or nearly all on its nearest dozen, and the edge itself holds some. Two filled orbitals that share one such state evenly count as one. The plane waves reach 430 eV, with the PAW files F, S_GW and W_sv. Levels are from the doped cell's valence edge, and their ranges are over the k-points that were run. The dopant's own are the states with over a quarter of their weight on it, within the energies that were looked at. For these levels, an edge that isn't well defined is taken as the undoped cell's, aligned by the potential at the cores, or, in a cell with no free carriers or partly filled band, as its lowest empty level, if that is higher.", "known_error": "Which of a dopant's carriers are bound, and its own levels, weren't checked against measurements, and one dopant in a cell can't be a mixture of charge states. Mo on 6.25% of In₂O₃'s In sites has no free electrons here in HSE06, though measured Mo-doped films have 2 to 5×10²⁰ cm⁻³. In our tests on F in ZnO and Al in Si, a cutoff of 620 eV with finer grids moved the meta-GGAs' change of gap, Fermi level and mass by at most 1%. For Al in 54 atoms of Si, a finer k-mesh moved HSE06's by 3%, 1% and under 1%. The array's shape matters. For 147 dopants in two shapes of cell, scaled to one concentration, r²SCAN's change of gap differed by a median of 0.012 eV (28% of it), and for one in ten by over 0.04 eV, or more than its own size. ", "r²SCAN, a meta-GGA": {"k_mesh": "2×2×2, shifted off Γ", "spin": "It was started with a moment, and the array's moments are all parallel. An edge's level is the two spins' mean.", "outcome": "It gives no free carriers.", "moment_bohr_magnetons": {"cell": 1.0, "in_the_dopant's_sphere": 0.05, "in_its_neighbours'": 0.68}, "undoped_gap_eV": 1.149, "conduction_edge": {"note": "It isn't well defined, since the dopant spreads its weight over levels that lie well apart.", "split_in_the_minority_spin_between": [{"shift_eV": -0.066, "weight_percent": 30}, {"shift_eV": 0.016, "weight_percent": 63}]}, "valence_edge": {"shift_eV": -0.005, "weight_kept_percent": 99, "on_the_dopant_percent": 0.1, "minority_spin_over_majority_eV": 0.008}, "gap_between_the_cell's_filled_and_empty_bands_at_the_k_points_run_eV": 0.772, "next_valleys": [{"band": "conduction", "at": "0.25 of the way from K to H", "from_the_edge_when_undoped_eV": 0.169, "change_eV": null}], "impurity_bands_in_the_gap": [{"spin": "majority", "mean_eV": 0.31, "range_eV": [0.3, 0.31], "filled_percent": 100, "on_the_dopant_percent": 6, "on_its_neighbours_percent": 61, "can_hold_electrons": 1}], "energies_looked_at_eV": [-1.2, 2.2]}, "TASK, a meta-GGA made for band gaps": {"k_mesh": "2×2×2, shifted off Γ", "spin": "It was started with a moment, and the array's moments are all parallel. An edge's level is the two spins' mean.", "outcome": "It gives no free carriers.", "moment_bohr_magnetons": {"cell": 1.0, "in_the_dopant's_sphere": 0.04, "in_its_neighbours'": 0.81}, "undoped_gap_eV": 1.373, "gap_change_eV": -0.016, "conduction_edge": {"shift_eV": -0.021, "weight_kept_percent": 63, "on_the_dopant_percent": 1.4, "split_in_the_minority_spin_between": [{"shift_eV": -0.026, "weight_percent": 63}, {"shift_eV": 0.026, "weight_percent": 31}], "minority_spin_over_majority_eV": -0.011}, "valence_edge": {"shift_eV": -0.005, "weight_kept_percent": 99, "on_the_dopant_percent": 0.1, "minority_spin_over_majority_eV": 0.011}, "gap_between_the_cell's_filled_and_empty_bands_at_the_k_points_run_eV": 1.011, "next_valleys": [{"band": "conduction", "at": "0.25 of the way from K to H", "from_the_edge_when_undoped_eV": 0.023, "change_eV": 0.007}], "impurity_bands_in_the_gap": [{"spin": "majority", "mean_eV": 0.32, "range_eV": [0.31, 0.32], "filled_percent": 100, "on_the_dopant_percent": 6, "on_its_neighbours_percent": 62, "can_hold_electrons": 1}], "energies_looked_at_eV": [-1.2, 2.3], "notes": ["The cell's own gap is narrower than that between these edges, since other states lie between them."]}, "LAK, a meta-GGA made for gaps and bonding": {"k_mesh": "2×2×2, shifted off Γ", "spin": "It was started with a moment, and the array's moments are all parallel. An edge's level is the two spins' mean.", "outcome": "It gives no free carriers.", "moment_bohr_magnetons": {"cell": 1.0, "in_the_dopant's_sphere": 0.05, "in_its_neighbours'": 0.76}, "undoped_gap_eV": 1.193, "gap_change_eV": -0.015, "conduction_edge": {"shift_eV": -0.02, "weight_kept_percent": 57, "on_the_dopant_percent": 1.5, "split_in_the_minority_spin_between": [{"shift_eV": -0.033, "weight_percent": 57}, {"shift_eV": 0.027, "weight_percent": 38}], "minority_spin_over_majority_eV": -0.026}, "valence_edge": {"shift_eV": -0.005, "weight_kept_percent": 98, "on_the_dopant_percent": 0.2, "minority_spin_over_majority_eV": 0.01}, "gap_between_the_cell's_filled_and_empty_bands_at_the_k_points_run_eV": 1.019, "next_valleys": [{"band": "conduction", "at": "0.25 of the way from K to H", "from_the_edge_when_undoped_eV": 0.164, "change_eV": 0.006}], "impurity_bands_in_the_gap": [{"spin": "majority", "mean_eV": 0.14, "range_eV": [0.14, 0.15], "filled_percent": 100, "on_the_dopant_percent": 6, "on_its_neighbours_percent": 61, "can_hold_electrons": 1}], "energies_looked_at_eV": [-1.2, 2.2], "notes": ["The cell's own gap is narrower than that between these edges, since other states lie between them."]}, "no_result": {"HSE06": "It wasn't run in this cell."}, "agreement": "The methods agree on the number of free carriers. At the undoped lattice the gap narrows in TASK and LAK."}, "run_times": ["PBEsol relaxation of a doped cell in VASP, 6 runs (72 atoms): 513 to 1,172 s each on 8 vCPUs (AMD EPYC, Intel Xeon).", "r²SCAN+rVV10 relaxation of a doped cell in VASP, 5 runs (72 to 150 atoms): 1,741 to 4,149 s each on 32 vCPUs (AMD EPYC, Intel Xeon).", "r²SCAN bands of the doped cell in VASP (150 atoms): 2,599 s on 32 vCPUs (Intel Xeon).", "r²SCAN bands of the undoped cell in VASP (150 atoms): 1,397 s on 32 vCPUs (AMD EPYC).", "TASK bands of the doped cell in VASP (150 atoms): 3,839 s on 32 vCPUs (Intel Xeon).", "TASK bands of the undoped cell in VASP (150 atoms): 2,381 s on 32 vCPUs (Intel Xeon).", "LAK bands of the doped cell in VASP (150 atoms): 5,080 s on 32 vCPUs (AMD EPYC).", "LAK bands of the undoped cell in VASP (150 atoms): 1,474 s on 32 vCPUs (AMD EPYC).", "r²SCAN+rVV10 stress of the doped cell in VASP (150 atoms): 5,422 s on 32 vCPUs (AMD EPYC).", "r²SCAN+rVV10 stress of the undoped cell in VASP (150 atoms): 1,618 s on 32 vCPUs (Intel Xeon)."]}